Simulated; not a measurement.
{"formula": "La2Co2In", "space_group": "Immm", "property": "magnetocrystalline anisotropy and orbital moments", "method": {"name": "r²SCAN with spin–orbit coupling, in the projected form, by second variation, summed by tetrahedra", "program": "dft", "known_error": "On 20 ferromagnetic metals in our tests, given their measured structures and orders, it had the measured easy direction for 16 and the anisotropy constant within a factor of two for 10, but another order can reverse its sign. r²SCAN has no unique form for spins that can tilt. On 60 random magnets with small cells, in the DFT code but with smearing, older PAW data and coarser k-meshes, the spin–orbit part in its multicollinear form, which we trust less, differed from the projected form's by a median of 21%, and had the other sign for 6. In the projected form, second variation came within 10% of self-consistent runs for 56 of the 58 of those that had both."}, "notes": ["The anisotropy is for 0 K, and includes the dipolar energy. We haven't tested the orbital moments against measurements.", "The remaining notes are on the crystal's structure and ground state.", "r²SCAN puts the magnetic metals Cr, Fe and Co too low in energy beside many of their compounds, so one that has been made can seem unstable, most of all where that element is among its competing phases.", "r²SCAN can give a metal moments that are too large, or that the real one lacks, and can choose the wrong order."], "caution": "The crystal's structure or ground state is in some doubt; see the notes after the results.", "structure": {"cell": {"a": 4.276, "b": 5.771, "c": 9.371}, "sites": [["La", "4i", 0, 0, 0.3023], ["Co", "4g", 0, 0.3091, 0], ["In", "2b", 0, 0.5, 0.5]], "relaxed_in": "r²SCAN", "starting_structure": "a guess, made by putting other elements into a known structure and scaling its cell"}, "values": {"anisotropy_constant_MJ_per_m3": 0.64, "anisotropy_energy_meV_per_magnetic_atom": 0.23, "easy_axis": "c", "hard_axis": "[0.48 1 0]", "direction_is_clear_of_the_k_point_error": true, "orbital_moments_μB": {"spins along c": {"Co": 0.087}, "spins along [1 −0.26 0]": {"Co": 0.081}}}, "ground_state": {"method": "r²SCAN", "program": "dft", "energy_above_hull_meV_per_atom": 153, "magnetic_order": "antiferromagnetic", "kind_of_order_is_decided_in_this_method": false}, "notes_on_the_results": {"notes": ["In the calculated order, spins are parallel out to 2.20 Å, and opposed in all of the Co–Co pairs at 3.57 Å and in all at 4.28 Å. The real crystal's pattern can be another.", "Spin–orbit coupling is added to the collinear state by second variation. In r²SCAN the spin moments within atomic spheres are Co ±1.50 μB.", "The easiest direction is c. Spins along [1 −0.26 0] cost 0.232 meV per magnetic atom more, and along [0.48 1 0], the hardest, 0.433. The barrier between the first two is K = 0.64 MJ/m³, to within about 0.02 from the k-points and how they are summed. The order has less symmetry than the crystal, and this is for the domain whose spins are reversed by the shortest step along [1 −1 1] and kept by that along [111].", "In meV per magnetic atom, the energy along [1 −0.26 0] less that along c is made of +0.233 from spin–orbit coupling in second variation with smearing, −0.001 from removing the smearing and +0.000 from the dipolar fields between the atoms (without a sample's shape). Half the change in each element's spin–orbit energy is La +0.062, Co +0.006, In +0.169. That splits what two elements cause together equally between them, and would add up to the first part if second order were exact.", "Orbital moments are means over a site's atoms, projected on orthogonalised (Löwdin) atomic orbitals, in second variation, and positive where parallel to the atom's spin.", "The dipolar part is summed over the spin density of the run without spin–orbit coupling. It leaves out each atom's field on itself, taking an atom to be all the points that lie nearest to it. With touching spheres as the atoms, it would be −0.003 meV per magnetic atom, in place of +0.000.", "In its projected form, r²SCAN sees the spin density only along the direction that is being tested, so a tilt of the spins away from that direction has no exchange field.", "The finest k-mesh has 1,536 points. The directions' energies are summed on it by tetrahedra, which have no smearing but converge more slowly with the k-mesh. The density, the spin and orbital moments and the elements' shares have a Gaussian smearing of 0.1 eV. The PAW data and the cutoff, of 561 eV, are the defaults of the DFT code.", "The remaining notes are on the crystal's structure and ground state.", "Another structure of this formula, one from Alexandria in space group Cmmm, lies 91 meV per atom below the crystal.", "The magnetic order is undecided, since the lowest states are too close to rank with confidence.", "In its magnetic order, a distortion strains the crystal by up to 1.1% and shifts atoms by up to 0.04 Å, which is averaged out in the structure that is given."]}, "run_times": {"this_property": ["r²SCAN single point (10 atoms, 192 k-points, spin-polarised): 25 s on 8 vCPUs (Intel Xeon).", "NumPy and SciPy, dipolar sum over the spin density: 3 s on 8 vCPUs (Intel Xeon).", "r²SCAN single point with force-theorem magnetic anisotropy, continued from the converged state (10 atoms, 192 k-points, 1,536-point k-mesh for the non-self-consistent bands, spin-polarised): 5.1 min on 8 vCPUs (Intel Xeon).", "Together these used 44 vCPU-minutes."]}}